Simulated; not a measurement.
{"formula": "Cu14AuAs", "space_group": "Amm2", "property": "orbital make-up of the electronic states", "method": {"name": "r²SCAN, with Löwdin's projections of the states", "program": "our DFT code", "known_error": "In our tests on 61 crystals, our DFT code and VASP agreed within 0.05 eV on a centre and 1 point on a share nine times in ten, but another choice of orbitals often changes a share by 10 to 60% of itself, and typically moves a centre by 0.1 eV, or by 0.3 for an early metal's d and 0.7 for a metal's p."}, "notes": ["Our DFT code projects the states on free atoms' orbitals, made orthogonal by Löwdin's method, and our own script averages over energy, so counts and shares are approximate.", "A shell's centre is the mean energy of the middle 80% of its filled states, over all its element's atoms, and its marks are the means around their 10% and 90% points. Its count includes its share of the bonds, so a formally empty shell has one too.", "Energies are from the Fermi level, and states are counted down to −12 eV, or −17 for As 4s and As 4p. A shell may have gaps between its marks, so its centre is a mean and needn't be a level. Weight in a distant band can pull a mark far out, and the centre too.", "Densities of states are of both spins, and are converged to about 5%, except beside narrow peaks and in dips. Those at the Fermi level are averaged over about 0.1 eV, so beside a steep edge they take in its tail.", "These states are calculated without spin–orbit coupling, which would split Au 5d."], "caution": "Some of these results are doubtful; see the notes after them.", "structure": {"cell": {"a": 8.41, "b": 5.256, "c": 8.866}, "sites": [["Cu", "2a", 0, 0, 0], ["Cu", "2a", 0, 0, 0.5001], ["Cu", "4c", 0.24, 0, 0.1683], ["Cu", "4c", 0.2455, 0, 0.6676], ["Cu", "4d", 0, 0.2476, 0.7488], ["Cu", "4e", 0.5, 0.2466, 0.0866], ["Cu", "8f", 0.2386, 0.2482, 0.9219], ["Au", "2b", 0.5, 0, 0.3383], ["As", "2b", 0.5, 0, 0.8345]], "relaxed_in": "r²SCAN", "starting_structure": "a calculated one from the Alexandria database"}, "values": {"filled_shells": {"Cu 3d": {"electrons_per_atom": 9.8, "centre_eV": -2.94, "lower_mark_eV": -4.5, "upper_mark_eV": -1.7}, "Au 5d": {"electrons_per_atom": 9.6, "centre_eV": -5.61, "lower_mark_eV": -7.0, "upper_mark_eV": -2.6}, "As 4s": {"electrons_per_atom": 1.8, "centre_eV": -11.61, "lower_mark_eV": -13.5, "upper_mark_eV": -2.4}, "As 4p": {"electrons_per_atom": 3.9, "centre_eV": -5.02, "lower_mark_eV": -8.0, "upper_mark_eV": -0.8}}, "states_at_the_fermi_level_per_eV_per_atom": 0.32, "mean_states_per_eV_per_atom_in_ranges_from_the_fermi_level": {"−1.5 to 0 eV": 0.39, "−0.3 to 0 eV": 0.35, "0 to 0.3 eV": 0.26, "0 to 1.5 eV": 0.26}, "shares_at_the_fermi_level_percent": {"Cu 3d": 30, "As 4p": 10, "Au 5d": 2, "As 4s": 1, "the rest": 56}, "states_at_the_fermi_level_per_eV_per_atom_of_its_element": {"Cu 3d": 0.11, "Au 5d": 0.1, "As 4s": 0.076, "As 4p": 0.51}}, "ground_state": {"method": "r²SCAN", "program": "our DFT code", "energy_above_hull_meV_per_atom": 58, "magnetic_order": "none"}, "notes_on_the_results": {"notes": ["Within 1.5 eV of the Fermi level the density of states, per eV and atom and averaged over about 0.1 eV, is highest (0.72) at the lower end of that range. Within 1.5 eV of the Fermi level it is lowest (0.23) at +1.25 eV.", "The rest of the states lies in shells that aren't named, such as most elements' outer s, or in no orbital, as between the atoms. At the Fermi level it is so large that the named shells are a poor description. Most metals' empty p shells aren't projected on, so their neighbours' counts and shares take in part of that weight."]}, "run_times": {"this_property": ["Our DFT code, r²SCAN single point with density of states (16 atoms, 320 k-points, 1,800-point k-mesh for the density of states): 2.6 min on 16 vCPUs (Intel Xeon)."]}}